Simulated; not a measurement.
{"formula": "SrCaB5O9Cl·H2O", "space_group": "P1", "property": "second-order optical susceptibility", "method": {"name": "r²SCAN perturbation theory to third order, for the electrons at low frequency with the ions held", "program": "The DFT code, with our own scripts for the figures over directions", "known_error": "In our tests on 17 crystals with gaps over 1.5 eV in r²SCAN, a main entry was typically 15% from the one measured with infrared light and at worst 3 times it, in NaNO₂, and small entries were far rougher."}, "notes": ["The response has local fields but no excitons, and keeps r²SCAN's own gap, which is about 6.1 eV on its k-mesh, though a mesh can miss the band edges.", "d is half of χ⁽²⁾, in Voigt's notation with x along a and y in the plane of a and b. Symmetry, and Kleinman's at low frequency, gives the entries that aren't listed, and all change sign in the inverted crystal.", "A powder's d is Kurtz and Perry's root mean square over orientations, which ignores phase matching. The largest d is a size, without its sign.", "Miller's ratio is the powder's d over the cube of the mean linear susceptibility.", "The groups that contain hydrogen are held in one orientation here. In a real crystal such groups often turn or are disordered, which can average their share of the effect away.", "The remaining notes are on the crystal's structure and ground state.", "The gap in r²SCAN is typically 20 to 30% too narrow, by our tests."], "structure": {"cell": {"a": 6.384, "b": 6.463, "c": 6.602, "alpha": 76.87, "beta": 61.28, "gamma": 60.75}, "sites": [["Sr", "1a", -0.0085, 0.0192, -0.0017], ["Ca", "1a", 0.6705, 0.5347, 0.4598], ["H", "1a", 0.1168, 0.4171, 1.0094], ["H", "1a", 0.8805, 0.5882, -0.0495], ["B", "1a", 0.1889, 0.4231, 0.4506], ["B", "1a", 0.3235, 0.0135, 0.3416], ["B", "1a", 0.5355, 0.9667, 0.89], ["B", "1a", 0.569, 0.0933, 0.4929], ["B", "1a", 0.9751, 0.8628, 0.5511], ["O", "1a", 0.1272, 0.2626, 0.4169], ["O", "1a", 0.2232, 0.853, 0.5085], ["O", "1a", 0.3546, 0.9812, 0.1133], ["O", "1a", 0.4194, 0.3521, 0.4667], ["O", "1a", 0.4331, 0.0264, 0.7319], ["O", "1a", 0.5803, 0.9601, 0.3308], ["O", "1a", 0.8051, 0.8834, 0.8151], ["O", "1a", 0.829, 0.062, 0.4409], ["O", "1a", 0.9358, 0.4496, 0.0447], ["O", "1a", 0.9959, 0.6497, 0.4811], ["Cl", "1a", 0.4663, 0.4813, 0.9254]], "relaxed_in": "r²SCAN", "starting_structure": "a measured one from the Crystallography Open Database"}, "values": {"powder_d_pm_per_V": 0.9, "largest_d_with_pump_and_harmonic_polarised_alike_pm_per_V": 1.39, "light_polarised_for_that_d": "at θ = 75° from z and φ = −74° from x", "d_pm_per_V": {"d22": 1.02, "d33": 0.94, "d11": 0.86, "d31": -0.72, "d13": -0.52, "d12": -0.48, "d32": -0.39, "d16": -0.33, "d23": -0.14, "d14": 0.09}, "refractive_indices_for_light_polarised": {"at θ = 45° from z and φ = 65° from x": 1.651, "at θ = 46° from z and φ = −103° from x": 1.654, "at θ = 84° from z and φ = 161° from x": 1.682}, "miller_ratio_pm_per_V": 0.164}, "ground_state": {"method": "r²SCAN", "program": "dft", "energy_above_hull_meV_per_atom": 0, "magnetic_order": "none"}, "run_times": {"this_property": ["r²SCAN DFPT Raman tensors and χ⁽²⁾ with their ground state (20 atoms, 3×3×3 k-mesh, further k-points of its own for the field's response): 43 s on 16 vCPUs (AMD EPYC)."]}}